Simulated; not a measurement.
{"formula": "TiSi", "space_group": "Pnma", "property": "dilute substitutional solute", "of": {"solute": "Pd"}, "method": {"name": "r²SCAN supercell, relaxed in a fixed cell and corrected for its strain", "program": "dft", "known_error": "In pure non-magnetic metals, plain r²SCAN missed 22 measured heats of solution by 0.13 eV on average and up to 0.5, 32 changes of volume by 0.6 Å³ and up to 3.8, with transition metals' the worst, and 18 bindings with a vacancy by 0.07 eV and up to 0.2, and all three heats at saturation were 0.3 to 0.7 eV too high; no compound was checked."}, "notes": ["One atom of Pd took the place of one of Ti or Si in a supercell of 64 atoms that repeats every 10.0 Å, and the atoms were relaxed in the fixed cell. Each of two unlike sites was calculated.", "No site between the atoms was calculated. Each relaxation kept its starting symmetry, so a lower form with less would have been missed. Zero-point motion and the entropy of vibrations are left out."], "values": {"replaces": "Ti", "heat_of_solution_from_its_element_eV": 0.43, "chemical_potential_of_the_replaced_atom_for_that_heat_from_its_element_eV": -1.54, "heat_of_solution_at_saturation_eV": 1.45, "change_of_volume_Å3_per_solute_atom": 0.8}, "structure": {"cell": {"a": 6.508, "b": 3.631, "c": 4.99}, "sites": [["Ti", "4c", 0.1759, 0.25, 0.1284], ["Si", "4c", 0.044, 0.25, 0.6448]], "relaxed_in": "r²SCAN", "starting_structure": "a calculated one from the Materials Project"}, "ground_state": {"method": "r²SCAN", "program": "dft", "energy_above_hull_meV_per_atom": 0, "magnetic_order": "none"}, "notes_on_the_results": {"notes": ["Its heat of solution on Ti is 0.43 eV, counted from fcc Pd (space group Fm-3m, ferromagnetic in r²SCAN, unlike the real metal; the moments lower it by about 10 meV per atom). That is for the growth of the host that favours the solute most, with a chemical potential, counted from the element at 0 K, of −1.54 eV for Ti, in equilibrium with solid TiSi₂ from the Materials Project. It would be 0.63 eV on Si, in the growth that favours each. At saturation the heat on Ti is 1.45 eV, with chemical potentials, counted from the elements at 0 K, of −1.02 eV for Pd and −1.54 eV for Ti, in equilibrium with solid TiSi₂ from the Materials Project and solid TiPdSi from the Materials Project. The higher that is, the less dissolves.", "Relaxing moves the nearest atoms: 7 Si by 0.01 Å inwards on average. By the cell's stress and the host's bulk modulus, each atom of Pd would swell the crystal by 0.8 Å³, or 5% of a mean atom's volume. The Pd has next to no moment."]}, "run_times": {"this_property": ["Choice of a supercell: 2 s on 16 vCPUs (Intel Xeon).", "r²SCAN single point, 3 runs (8 atoms, 1,152 k-points): 18 to 19 s each on 4 vCPUs (AMD EPYC), summing to 55 s.", "r²SCAN single point, 4 runs (64 atoms): from 82 s (3×3×3 k-mesh, spin-polarised) to 2.5 min (144 k-points) on 16 vCPUs (AMD EPYC), summing to 7.3 min.", "r²SCAN relaxation in a fixed cell, 4 runs (64 atoms, 3×3×3 k-mesh): from 49 s to 62 s (both of those: 4 steps) on 16 vCPUs (AMD EPYC), summing to 3.7 min.", "Together these used 3.0 vCPU-hours.", "Its runs, timed or not, include those on the perfect crystal, but not any shared ones behind its elements' energies and its competing phases."]}}